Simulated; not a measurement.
{"formula": "Th3P4", "space_group": "I-43d", "property": "relaxed structure and formation energy", "method": {"name": "r²SCAN", "program": "our DFT code", "known_error": "On compounds other than oxides and halides in our tests, it missed measured formation enthalpies by 0.06 eV per atom and volumes by 1.6% on average. Its competing phases and elements may have used any of our builds. Put on one zero, their energies agreed within 0.13 meV per atom in nine of ten, but about one magnetic run in fifty ended in another state."}, "notes": ["A learned potential took the relaxation's first steps, and DFT finished it. No distortion of lower symmetry was looked for, except any that an order of spins or orbitals brings, so the crystal may be unstable against one.", "The values with spin–orbit coupling rest on a further run, with no atom moved. All the others leave it out. In our tests on ThN and ThTe, the coupling raised the formation energy by 0.01 eV per atom in our DFT code, but by 0.06 and 0.03 in VASP.", "The hull is built from a list of measured and predicted phases of these elements, in the same method. Most of those were relaxed by a learned potential and then loosely by DFT, which in a few left the potential's cell as it was.", "In our tests the cohesive energies of Th to Cm missed by up to 1 eV per atom.", "The formation energy is relative to fcc Th and black P (measured enthalpies usually start from red P or else from white P, which lies higher).", "Our list of phases has no other structure of this formula, so none was compared.", "Thorium has no stable isotope, so this crystal is radioactive.", "With spin–orbit coupling a gap in r²SCAN is usually too narrow, so it needn't be nearer the real one than the gap without."], "caution": "Some of these results are doubtful; see the notes after them.", "values": {"formation_energy_eV_per_atom": -1.63, "energy_above_hull_meV_per_atom": 0, "cohesive_energy_eV_per_atom": 6.11, "band_gap_eV": 0.53, "gap_is_direct": false, "least_direct_gap_eV": 0.62, "density_g_per_cm3": 8.34, "volume_Å3_per_atom": 23.31, "magnetic_order": "none", "formation_energy_with_spin_orbit_eV_per_atom": -1.631, "band_gap_with_spin_orbit_eV": 0.43, "least_direct_gap_with_spin_orbit_eV": 0.57, "dimensions_of_bonding": 3, "is_polar": false, "nearest_neighbours_Å": {"Th–P": 2.95}, "neighbours": {"Th": "8 P (4 at 2.95 and 4 at 3.05 Å)", "P": "6 Th (3 at 2.95 and 3 at 3.05 Å)"}, "lowest_mixture_of_other_formulas": [{"formula": "ThP", "space_group": "Fm-3m", "share_of_atoms": 0.571, "formation_energy_eV_per_atom": -1.741, "structure_is_from": "the Materials Project"}, {"formula": "ThP2", "space_group": "I4mm", "share_of_atoms": 0.429, "formation_energy_eV_per_atom": -1.255, "structure_is_by_analogy": true}], "energy_above_that_mixture_meV_per_atom": -97}, "measured": ["Measured at an unlisted temperature: a = 8.617 Å (Meisel, Zeitschrift für anorganische und allgemeine Chemie 240, 300, 1939; COD 1538840). Cells that old were often given in kX units, and so may be 0.2% too short. The relaxed volume is 2.0% larger. In the measured cell, the relaxed fractional coordinates put every atom within 0.08 Å of its measured place.", "The measured band gap is 0.44 eV, at an unstated temperature, taken here to be of the form with space group I-43d (quoted by Shein and Ivanovskii, arXiv:1009.4282, 2010).", "A measured gap includes the effects of vibrations and of spin–orbit coupling, which usually narrow it, and an optical one is lower again by the exciton's binding. Where the gap is indirect, a value that isn't said to be direct or indirect may be the lowest direct gap.", "Measured: band gap 0.44 eV (experimental value quoted from Schoenes et al.).", "Measured: band gap 0.43 eV (Th3P4 type).", "Measured: density 8.56 g/cm³.", "Measured: density 8.44 g/cm³ (cubic, 298 K).", "Measured: formation enthalpy -1140.2 kJ/mol (298 K).", "Measured: formation enthalpy -273 kcal/mol (single crystal, 298 K).", "Measured: formation enthalpy -1195.1 kJ/mol (298 K, relative to white phosphorus).", "Measured: volume 22.72 Å³/atom (diffraction).", "Measured: volume 22.85 Å³/atom (diffraction)."], "structure": {"cell": {"a": 8.674}, "sites": [["Th", "12a", 0.375, 0, 0.25], ["P", "16c", 0.078, 0.078, 0.078]], "relaxed_in": "r²SCAN", "before_relaxation": {"source": "a measured one from the Crystallography Open Database", "space_group": "I-43d", "cell": {"a": 8.617}, "sites": [["Th", "12a", 0.375, 0, 0.25], ["P", "16c", 0.083, 0.083, 0.083]]}}, "notes_on_the_results": {"notes": ["With a gap as narrow as this crystal's, r²SCAN can put the wrong valley lowest, as it does in Ge.", "Through its 8 P, Th shares faces with 8 Th, edges with 4 Th, and corners with 8 Th.", "The relaxed crystal is itself among the listed phases, one from the Materials Project, and the Materials Project or the COD lists a sample in its space group.", "No moments survive from a start with parallel spins.", "The band gap is indirect, from a point near k = (0.38, 0, 0) to Γ. At their nearest, the two edges' k-points lie 0.28 Å⁻¹ apart. The least direct gap lies at Γ. Here k is in the reciprocal axes of the conventional cell.", "At its size, the gap in r²SCAN is typically 20 to 40% too narrow, by our tests, and can be under half the real one."]}, "run_times": {"relaxation_and_ground_state": ["Our DFT code, r²SCAN single point, 4 runs (14 atoms): from 13 s (3×3×3 k-mesh, spin-polarised) to 39 s (6×6×6 k-mesh) on 4 vCPUs, summing to 91 s.", "Our DFT code, r²SCAN relaxation (14 atoms, 4×4×4 k-mesh, 5 steps): 19 s on 4 vCPUs (AMD EPYC).", "Our DFT code, r²SCAN single point with band energies, 3 runs (14 atoms, 4×4×4 k-mesh): from 27 s (bands at 33 k-points) to 40 s (bands at 12 k-points) on 4 vCPUs, summing to 1.8 min.", "Our DFT code, r²SCAN+SOC single point with band energies, 2 runs (14 atoms, 32 k-points): 17 s (with a search for the band edges over many further k-points) and 19 s (bands at 9 k-points) on 16 vCPUs (AMD EPYC).", "Together these used 24 vCPU-minutes."]}}